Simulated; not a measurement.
{"formula": "NiPdAl2", "space_group": "P4/mmm", "property": "relaxed structure and formation energy", "method": {"name": "r²SCAN", "program": "dft", "known_error": "On alloys and other crystals with few anions or none in our tests, it missed measured formation enthalpies by 0.05 eV per atom and volumes by 1.5% on average. Its competing phases and elements may have used any of our builds. Put on one zero, their energies agreed within 0.13 meV per atom in nine of ten, but about one magnetic run in fifty ended in another state."}, "notes": ["A learned potential took the relaxation's first steps, and DFT finished it. No distortion of lower symmetry was looked for, except any that an order of spins or orbitals brings, so the crystal may be unstable against one.", "The hull is built from a list of measured and predicted phases of these elements, in the same method. Most of those were relaxed by a learned potential and then loosely by DFT, which in a few left the potential's cell as it was.", "In our tests the cohesive energies of 22 transition metals missed by 0.4 eV per atom on average, and a compound carries its elements' errors in proportion.", "The states at the Fermi level are averaged over about 0.1 eV.", "The formation energy is relative to ferromagnetic fcc Ni, fcc Pd (ferromagnetic in r²SCAN, unlike the real metal; the moments lower that metal by about 10 meV per Pd atom) and fcc Al.", "Our list of phases has no other structure of this formula, so none was compared."], "values": {"formation_energy_eV_per_atom": -0.774, "energy_above_hull_meV_per_atom": 27, "cohesive_energy_eV_per_atom": 4.76, "band_gap_eV": 0.0, "states_at_fermi_level_per_eV_per_atom": 0.34, "unenhanced_sommerfeld_coefficient_mJ_per_K2_per_mol_of_atoms": 0.81, "density_g_per_cm3": 7.01, "volume_Å3_per_atom": 12.98, "magnetic_order": "none", "dimensions_of_bonding": 3, "is_polar": false, "nearest_neighbours_Å": {"Ni–Al": 2.5, "Pd–Al": 2.64}, "neighbours": {"Ni": "8 Al at 2.50 Å, 4 Ni at 2.94 Å and 2 Pd at 3.01 Å", "Pd": "8 Al at 2.64 Å, 4 Pd at 2.94 Å and 2 Ni at 3.01 Å", "Al": "4 Ni at 2.50 Å, 4 Pd at 2.64 Å and 5 Al (1 at 2.77 and 4 at 2.94 Å)"}, "lowest_mixture_of_other_formulas": [{"formula": "NiAl", "space_group": "Pm-3m", "share_of_atoms": 0.5, "formation_energy_eV_per_atom": -0.676, "structure_is_from": "the Materials Project"}, {"formula": "PdAl", "space_group": "P2_13", "share_of_atoms": 0.5, "formation_energy_eV_per_atom": -0.926, "structure_is_from": "the Materials Project"}], "energy_above_that_mixture_meV_per_atom": 27}, "structure": {"cell": {"a": 2.937, "c": 6.021}, "sites": [["Ni", "1a", 0, 0, 0], ["Pd", "1b", 0, 0, 0.5], ["Al", "2h", 0.5, 0.5, 0.2301]], "relaxed_in": "r²SCAN", "before_relaxation": {"source": "a calculated one from the Alexandria database", "space_group": "P4/mmm", "cell": {"a": 2.966, "c": 6.07}, "sites": [["Ni", "1a", 0, 0, 0], ["Pd", "1b", 0, 0, 0.5], ["Al", "2h", 0.5, 0.5, 0.2301]]}}, "notes_on_the_results": {"notes": ["The relaxed crystal is itself among the listed phases, one from Alexandria.", "No lower state came from starting with parallel or opposed spins."]}, "run_times": {"relaxation_and_ground_state": ["The learned potential PET-OMat, first guess at the structure, which DFT may not use (4 atoms): 12 s on 4 vCPUs (AMD EPYC).", "r²SCAN single point, 9 runs: from 6 s (4 atoms, 192 k-points, spin-polarised) to 12 s (8 atoms, 288 k-points, spin-polarised, light settings) on 4 vCPUs (AMD EPYC), summing to 75 s.", "r²SCAN relaxation (4 atoms, 726 k-points, 6 steps): 9 s on 4 vCPUs (AMD EPYC).", "r²SCAN relaxation (4 atoms, 4,046 k-points, 7 steps): 11 s on 16 vCPUs (AMD EPYC).", "r²SCAN single point with band energies (4 atoms, 968 k-points, bands at 364 k-points): 7 s on 4 vCPUs (AMD EPYC).", "Together these used 9.8 vCPU-minutes."]}}